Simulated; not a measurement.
{"formula": "KZnNpSe3", "space_group": "Cmcm", "property": "band gap", "method": {"name": "HSE06, without phonons or spin–orbit coupling", "program": "dft", "known_error": "We have no test on such magnets, and in our tests on four magnetic dioxides of actinides HSE06 missed the measured gap by 0.3 eV on average."}, "notes": ["The least direct gap is taken within one spin.", "Spin–orbit coupling, which is left out, splits a partly filled f shell, and may change this gap markedly.", "Coordinates of k are in the reciprocal axes of the conventional cell.", "The remaining notes are on the crystal's structure and ground state.", "A partly filled 5f shell has several states in r²SCAN, and a calculation can end in one that is up to 0.1 eV per atom above the lowest, with another gap and another ranking of the magnetic orders.", "The ground state's moments on neptunium are the spins alone, without the orbital moments that spin–orbit coupling brings. The real moments on neptunium, and their order, may be quite different, or they may vanish.", "r²SCAN puts the filled 5f levels of neptunium too high and the empty ones too low, so the real gap may be much wider than r²SCAN's.", "r²SCAN+rVV10 can choose the wrong magnetic order, or give one to a crystal that really has none."], "caution": "The crystal's structure or ground state is in some doubt; see the notes after the results.", "values": {"band_gap_eV": 1.64, "gap_type": "indirect, but nearly direct", "valence_top_at": "Γ", "conduction_bottom_at": "zone-boundary point k = (0, 1, 0)", "least_direct_gap_eV": 1.67, "least_direct_gap_at": "Γ", "band_gap_with_spin_orbit_eV": null}, "structure": {"cell": {"a": 4.192, "b": 14.322, "c": 11.179}, "sites": [["K", "4c", 0, 0.2542, 0.25], ["Zn", "4c", 0, 0.5388, 0.25], ["Np", "4a", 0, 0, 0], ["Se", "4c", 0, 0.9338, 0.25], ["Se", "8f", 0, 0.3676, 0.5696]], "relaxed_in": "r²SCAN+rVV10", "starting_structure": "a calculated one from the Alexandria database"}, "ground_state": {"method": "r²SCAN+rVV10", "program": "dft", "energy_above_hull_meV_per_atom": 24, "band_gap_eV": 0.81, "band_gap_with_spin_orbit_eV": 0.65, "magnetic_order": "ferromagnetic", "kind_of_order_is_decided_in_this_method": false}, "notes_on_the_results": {"notes": ["Both edges belong to the majority spin.", "HSE06 with spin–orbit coupling isn't set up here for magnets. The change that the coupling makes in r²SCAN+rVV10 would leave a gap of 1.47 eV, but what it does to this partly filled shell there needn't hold in HSE06.", "The remaining notes are on the crystal's structure and ground state.", "The magnetic order is undecided, since the lowest states are too close to rank with confidence.", "A run with spin–orbit coupling can settle in several states, so it was started both afresh and from the saved density of a run without the coupling. The start from the density gives the values with the coupling, since it ended 185 meV per Np atom below the fresh start, which had a gap of 0.11 eV. These starts can't rule out a still lower state. Each run that read the density was on the DFT code, and its time includes a repeat of the run that saved it."]}, "run_times": {"this_property": ["HSE06 single point with band energies, 2 runs (12 atoms, 24 k-points, bands at 4 k-points, spin-polarised): 8.8 to 10 min each on 16 vCPUs (Intel Xeon).", "PBEsol+U single point, 2 runs (12 atoms, 10 k-points, spin-polarised): 27 s to 3.6 min each on 4 vCPUs (Intel Xeon).", "PBEsol+U search for the lowest filling of the orbitals (12 atoms, 10 k-points, spin-polarised, light settings): 4.2 min on 4 vCPUs (Intel Xeon).", "Together these used 5.6 vCPU-hours."]}}